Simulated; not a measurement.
{"material": "amorphous SiO₂/largely crystalline HfO₂ with an oxide layer of Pm, at 3.6×10¹⁴ cations/cm²", "family": "thinner and thicker dipole layers between amorphous silica and largely crystalline hafnia", "design": {"dopant": "Pm", "codopant": null, "share": 50, "cations": 4}, "added_cations_1e14_per_cm2": {"Pm": 3.63}, "method": "Learned potentials made this structure. NEP89 quenched the two films, and PET-MAD relaxed them, and then, with every mass set to 25 u, melted the middle of the stack at 5000 K, held it at 3200 K for 4.5 ps, cooled it to 1400 K in 9 ps and then to 100 K, and relaxed it. r²SCAN in our DFT code at 500 eV (PAW, Γ point, dipole correction) then relaxed it for up to 12 steps, towards 0.12 eV/Å. Atoms tagged 0 stayed where the potentials put them, and those tagged 2 moved as one body. The undoped stacks' and crystalline oxides' values were calculated beforehand in our DFT code, with the same PAW files. A threshold shift is the vacuum step of a blank, which is the same stack with a layer of HfO₂, less this stack's. The learned potential is poor for open 4f shells, so it melted La in place of Pm, and only the DFT relaxation tells the two apart. There Pm is trivalent, with its 4f electrons held in the core, so their levels are left out of the gap. The blank's layer has as many cations as this one. What HSE06 adds to the blank is taken from a blank with eight. No cell was tested for whether bonds still join the silica to the hafnia.", "check_against_measurements": "At this dose the method failed its check. With La, Al and Y, mean shifts from the blank were 0.165 V off, where predicting no shift gives 0.166, though the three came out in the measured order. From the stack with no layer, which wasn't the check's zero, they were 0.05 V off. The measured values were interpolated or scaled from other doses, and the other elements and quantities are unchecked at this one. No measured shift was compared for Pm.", "limits": "There is no silicon channel, gate metal or fixed charge, and the layer was put at the interface by hand. The potentials have no explicit long-range electrostatics. PET-MAD's energies favour large dipoles more than r²SCAN's do, so it probably exaggerates differences between layers. The slab's free faces can set its gap. The melt's height is fixed by an assumed volume for each oxide, which the added thickness mostly repeats.", "note": "This is one small glass. Its step scatters from glass to glass by 0.6 to 1.2 V, depending on the layer, so only the mean of many is a prediction. A state's shares are as our DFT code divides it among the atoms, and another division would give other shares.", "caution": "Some of these results are doubtful; see the notes after them.", "zero_of_the_shifts": "The blank only adds HfO₂ to HfO₂, which should shift nothing, yet its vacuum step lies 0.21 ± 0.05 V from that of the stack with no layer, for an unknown cause. So the zero of these shifts is unsure by about that much, and those from the blank were mostly more negative than the measured ones.", "threshold_shift_of_all_cells_V": {"mean": -0.421, "standard_error": 0.082, "cells": 128, "mean_from_the_stack_with_no_layer": -0.207}, "r2SCAN": {"vacuum_step_hafnia_less_silica_eV": -0.945, "slab_gap_eV": 4.428, "highest_filled_state_shares": {"O": 0.95, "Si": 0.0, "Hf": 0.04, "Pm": 0.0}, "lowest_empty_state_shares": {"O": 0.39, "Si": 0.0, "Hf": 0.61, "Pm": 0.0}, "threshold_shift_V": -0.243, "largest_force_left_eV_per_angstrom": 0.393, "dopants": {"Pm": {"effective_coordination_number": 5.93, "oxygen_bond_angstrom": 2.396, "share_of_its_oxygens_on_Si": 0.54, "share_of_its_oxygens_on_Hf": 0.75}}, "Si_O_Si_bridges": 40, "oxygens_on_one_Si": 16, "O_O_bonds": 0}, "structure_from_the_learned_potentials": {"cell_angstrom": [10.5, 10.5, 28.0], "elements": "O O O O O O Si O O O O O Si Si O O Si O O Si O O Si Si O O O Si O Si Si O O O O O Si O O O Si O O Si Si Si O Si Si Si Si Si O O Si Si O O O O O Si O O Si O O O O O O O Hf O Hf Hf O Hf Hf Hf O Hf O O O O O O O Hf Hf O Hf Hf O O O O Hf O O O Hf O O O O Hf O O O O O Hf O O O Hf Hf Hf O Hf O O O Hf Hf O O O O O O O O O O Hf Hf O O O Hf O Pm O Pm O Pm O O Pm O O", "tags": "1101110100001111010000111111010101100110101000101111100111111001100000012111212122221221212121112122112121121112211121111222212211221222212111221111111111", "positions_angstrom": [[0.163, 6.415, 12.371], [4.008, 0.152, 10.745], [5.738, 10.232, 6.318], [4.216, 7.343, 14.61], [2.132, 3.528, 11.724], [4.968, 2.378, 9.766], [6.43, 6.566, 7.547], [3.188, 5.659, 13.075], [1.25, 0.537, 7.432], [0.655, 1.933, 5.311], [3.642, 8.702, 6.757], [6.142, 5.999, 9.068], [8.277, 0.858, 14.093], [4.855, 6.387, 10.001], [10.048, 1.406, 9.16], [5.554, 9.276, 12.566], [0.728, 7.141, 7.948], [2.275, 1.809, 9.476], [9.621, 7.134, 5.401], [8.644, 1.46, 8.286], [10.139, 5.967, 7.705], [3.02, 0.403, 5.639], [7.691, 3.687, 12.887], [9.278, 8.99, 12.633], [7.955, 8.336, 11.949], [6.42, 0.944, 11.343], [6.522, 7.023, 13.66], [3.406, 4.449, 11.945], [0.461, 9.756, 5.206], [6.446, 7.914, 12.33], [0.999, 1.764, 8.468], [3.978, 5.146, 10.558], [2.16, 6.698, 7.295], [0.701, 7.206, 9.58], [6.951, 3.459, 11.451], [4.944, 6.432, 6.832], [1.363, 0.512, 5.815], [7.608, 2.3, 9.242], [9.047, 0.076, 12.853], [7.773, 0.113, 8.06], [3.815, 1.221, 9.537], [8.379, 9.39, 5.889], [9.2, 5.855, 14.925], [7.14, 9.61, 6.946], [4.124, 10.233, 6.696], [3.674, 7.267, 7.467], [6.736, 0.526, 14.37], [10.28, 2.947, 6.296], [0.78, 7.432, 11.179], [0.186, 8.271, 15.326], [3.114, 0.312, 14.021], [6.49, 2.3, 10.415], [2.325, 7.53, 11.526], [0.056, 8.493, 7.352], [9.87, 8.713, 5.899], [5.1, 0.211, 11.95], [10.473, 8.81, 11.566], [3.858, 10.49, 15.423], [8.475, 2.354, 13.423], [1.104, 9.562, 15.459], [1.973, 1.407, 14.364], [9.252, 5.818, 6.349], [8.962, 2.128, 6.834], [5.552, 7.09, 11.277], [10.021, 5.437, 13.57], [9.746, 4.379, 5.705], [3.961, 7.389, 9.062], [6.796, 8.162, 7.61], [7.65, 5.815, 6.754], [4.055, 0.388, 8.19], [0.745, 3.134, 7.611], [10.054, 7.697, 16.732], [5.188, 6.759, 21.264], [6.796, 7.021, 16.864], [1.74, 0.545, 16.71], [5.115, 5.508, 13.981], [5.187, 2.875, 22.737], [6.99, 8.425, 18.566], [3.437, 4.171, 22.367], [2.62, 7.61, 13.502], [1.688, 2.876, 22.74], [6.939, 9.422, 22.365], [10.438, 0.393, 20.979], [6.938, 2.922, 20.783], [9.176, 0.776, 15.398], [5.19, 8.128, 22.735], [5.187, 0.068, 22.789], [2.657, 9.565, 13.163], [3.436, 2.921, 20.782], [8.687, 5.962, 16.898], [3.438, 9.422, 22.365], [8.71, 7.03, 18.874], [6.935, 4.172, 22.367], [0.226, 3.106, 18.593], [2.578, 9.762, 17.962], [2.026, 4.15, 18.402], [3.438, 0.394, 20.975], [7.282, 4.606, 17.566], [8.686, 6.758, 21.265], [10.441, 8.172, 20.779], [9.575, 8.426, 14.131], [0.401, 2.144, 16.924], [10.438, 9.419, 22.366], [3.295, 2.136, 16.787], [3.439, 5.644, 20.978], [7.58, 9.487, 16.84], [5.212, 1.658, 19.189], [1.687, 6.758, 21.263], [8.74, 2.071, 18.951], [10.156, 4.789, 17.536], [4.629, 3.829, 12.819], [8.688, 8.127, 22.736], [8.687, 0.068, 22.794], [6.781, 2.909, 18.625], [6.752, 4.171, 14.092], [5.203, 9.087, 17.903], [10.439, 2.919, 20.785], [8.703, 0.546, 17.366], [10.307, 8.485, 18.701], [3.453, 2.678, 18.684], [0.051, 10.233, 17.736], [5.189, 1.508, 21.264], [3.439, 8.171, 20.78], [1.687, 5.317, 22.79], [5.187, 5.318, 22.792], [5.324, 5.713, 17.501], [1.688, 1.508, 21.267], [8.689, 2.877, 22.74], [5.319, 6.908, 19.18], [8.552, 9.656, 19.086], [8.684, 5.318, 22.793], [6.936, 5.644, 20.977], [4.658, 4.716, 15.74], [6.941, 8.172, 20.779], [1.687, 8.126, 22.734], [6.94, 0.396, 20.977], [1.689, 0.067, 22.792], [3.455, 8.167, 18.603], [10.437, 4.172, 22.369], [3.508, 6.633, 17.26], [1.702, 1.688, 19.174], [1.543, 7.373, 19.098], [8.69, 1.509, 21.268], [10.435, 5.644, 20.979], [1.836, 5.091, 16.338], [0.636, 4.364, 14.113], [5.76, 8.993, 15.51], [4.986, 4.066, 18.54], [0.581, 2.44, 12.896], [4.336, 1.042, 13.137], [1.223, 7.07, 14.862], [5.26, 2.268, 15.314], [6.912, 1.796, 16.993], [8.979, 4.622, 12.58]]}, "structure_after_r2SCAN": {"cell_angstrom": [10.5, 10.5, 28.0], "elements": "O O O O O O Si O O O O O Si Si O O Si O O Si O O Si Si O O O Si O Si Si O O O O O Si O O O Si O O Si Si Si O Si Si Si Si Si O O Si Si O O O O O Si O O Si O O O O O O O Hf O Hf Hf O Hf Hf Hf O Hf O O O O O O O Hf Hf O Hf Hf O O O O Hf O O O Hf O O O O Hf O O O O O Hf O O O Hf Hf Hf O Hf O O O Hf Hf O O O O O O O O O O Hf Hf O O O Hf O Pm O Pm O Pm O O Pm O O", "tags": "1101110100001111010000111111010101100110101000101111100111111001100000012111212122221221212121112122112121121112211121111222212211221222212111221111111111", "positions_angstrom": [[0.336, 7.057, 12.324], [4.157, 0.4, 10.683], [5.738, 10.232, 6.318], [4.394, 7.918, 14.245], [1.95, 3.866, 12.017], [5.004, 2.595, 9.551], [6.43, 6.566, 7.547], [3.207, 6.116, 12.975], [1.25, 0.537, 7.432], [0.655, 1.933, 5.311], [3.642, 8.702, 6.757], [6.142, 5.999, 9.068], [8.305, 1.428, 13.657], [4.887, 6.454, 10.025], [10.047, 1.372, 9.134], [5.757, 9.629, 12.408], [0.728, 7.141, 7.948], [2.319, 1.918, 9.404], [9.621, 7.134, 5.401], [8.644, 1.46, 8.286], [10.139, 5.967, 7.705], [3.02, 0.403, 5.639], [7.787, 4.25, 12.543], [9.331, 9.489, 12.274], [8.079, 8.607, 11.688], [6.503, 1.415, 11.28], [6.719, 7.441, 13.555], [3.277, 4.711, 12.072], [0.461, 9.756, 5.206], [6.59, 8.224, 12.176], [0.999, 1.764, 8.468], [3.997, 5.264, 10.659], [2.16, 6.698, 7.295], [0.698, 7.262, 9.551], [6.983, 3.969, 11.13], [4.944, 6.432, 6.832], [1.363, 0.512, 5.815], [7.649, 2.454, 9.107], [8.863, 0.515, 12.426], [7.773, 0.113, 8.06], [3.869, 1.386, 9.436], [8.379, 9.39, 5.889], [9.229, 6.745, 14.728], [7.14, 9.61, 6.946], [4.124, 10.233, 6.696], [3.674, 7.267, 7.467], [6.811, 1.116, 14.134], [10.28, 2.947, 6.296], [0.858, 7.91, 10.995], [0.371, 9.169, 15.014], [3.199, 0.757, 13.895], [6.521, 2.666, 10.233], [2.416, 8.114, 11.229], [0.056, 8.493, 7.352], [9.87, 8.713, 5.899], [5.253, 0.572, 11.847], [10.498, 9.291, 11.177], [3.932, 10.844, 15.286], [8.598, 2.891, 12.946], [1.147, 10.542, 15.169], [2.392, 2.074, 14.328], [9.252, 5.818, 6.349], [8.962, 2.128, 6.834], [5.614, 7.275, 11.255], [10.043, 6.151, 13.461], [9.746, 4.379, 5.705], [3.961, 7.389, 9.062], [6.796, 8.162, 7.61], [7.65, 5.815, 6.754], [4.055, 0.388, 8.19], [0.745, 3.134, 7.611], [10.273, 8.614, 16.455], [5.426, 7.583, 20.872], [6.964, 7.853, 16.558], [1.977, 1.355, 16.516], [5.193, 6.015, 13.764], [5.425, 3.699, 22.346], [7.175, 9.261, 18.215], [3.675, 4.995, 21.976], [2.764, 8.133, 13.184], [1.926, 3.7, 22.348], [7.177, 10.246, 21.973], [10.676, 1.216, 20.587], [7.175, 3.745, 20.391], [9.322, 1.546, 14.914], [5.428, 8.951, 22.344], [5.425, 0.892, 22.398], [2.621, 10.104, 12.988], [3.673, 3.744, 20.391], [8.87, 6.854, 16.71], [3.676, 10.246, 21.973], [8.953, 7.929, 18.551], [7.173, 4.995, 21.976], [0.442, 3.862, 18.13], [2.258, 10.259, 17.817], [2.241, 4.926, 18.034], [3.676, 1.217, 20.584], [7.504, 5.469, 17.298], [8.923, 7.582, 20.874], [10.679, 8.996, 20.387], [9.787, 9.165, 13.805], [0.751, 3.098, 16.31], [10.676, 10.243, 21.975], [3.657, 2.679, 16.568], [3.677, 6.468, 20.587], [7.679, 10.26, 16.438], [5.461, 2.476, 18.818], [1.925, 7.581, 20.871], [8.969, 2.927, 18.518], [10.342, 5.616, 17.259], [4.502, 4.128, 12.988], [8.926, 8.95, 22.345], [8.925, 0.892, 22.403], [7.01, 3.729, 18.252], [6.802, 4.619, 13.75], [5.303, 9.91, 17.572], [10.676, 3.743, 20.394], [8.737, 1.33, 16.926], [10.693, 9.493, 18.328], [3.716, 3.549, 18.323], [0.136, 11.324, 17.393], [5.427, 2.332, 20.873], [3.677, 8.995, 20.389], [1.925, 6.141, 22.399], [5.425, 6.141, 22.4], [5.56, 6.473, 17.179], [1.925, 2.332, 20.875], [8.927, 3.701, 22.348], [5.543, 7.727, 18.817], [8.745, 10.506, 18.649], [8.922, 6.141, 22.402], [7.174, 6.468, 20.586], [4.881, 5.34, 15.562], [7.179, 8.996, 20.388], [1.925, 8.95, 22.342], [7.178, 1.22, 20.586], [1.926, 0.891, 22.401], [3.644, 8.903, 18.268], [10.674, 4.995, 21.978], [3.765, 7.439, 16.895], [1.94, 2.464, 18.704], [1.751, 7.958, 18.733], [8.927, 2.333, 20.877], [10.673, 6.468, 20.588], [1.876, 6.215, 16.236], [0.674, 5.26, 14.225], [5.874, 9.588, 15.196], [5.237, 4.92, 18.334], [0.557, 3.126, 13.738], [4.484, 1.381, 13.027], [1.469, 7.996, 14.694], [5.292, 2.842, 14.902], [7.097, 2.654, 16.588], [9.03, 5.3, 12.473]]}, "notes_on_the_results": {"known_limit": "Where our DFT code holds a lanthanide's 4f shell in the core, it uses pslibrary's PAW files with an added f projector. That projector was set by agreement with VASP, so a repeat in VASP isn't wholly independent. "}, "run_times": ["melt and quench of 2 cells with the learned potential PET-MAD, 64 runs (154 atoms): 2,827 to 5,290 s each on 4 vCPUs (AMD EPYC).", "r²SCAN relaxation in our DFT code, 128 runs (154 atoms): 116 to 854 s each on 16 vCPUs (AMD EPYC, Intel Xeon).", "HSE06 single point in our DFT code, 4 runs (154 atoms): 492 to 603 s each on 16 vCPUs (AMD EPYC)."]}